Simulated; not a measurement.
{"formula": "CaN2F2", "space_group": "C2/m", "property": "surface energy and band edges", "of": {"face": "(1 0 -2)", "termination": "NF, with Ca at 0.22 Å beneath it as cut"}, "method": {"name": "r²SCAN+rVV10 on a slab, with HSE06 for the band edges that are marked so", "program": "dft", "known_error": "In our tests on ten faces, ionisation energies were on average 0.4 eV off in HSE06 and 0.8 in r²SCAN, and up to 1.1 and 1.7 too low (MgO), and seven faces' affinities 0.3 and 0.4 eV off on average, and up to 0.9 and 1.2; the surface energy is untested."}, "notes": ["The band edges are the crystal's own, and leave out the face's states in the gap.", "Layers, chains or molecules can stay where the learned potential left them, with forces under the limit, so the outer atoms' moves are unsure.", "The cut breaks 4.1 Ca–F (2.27 Å) bonds per nm², for the two new faces together.", "The slab is bare and stoichiometric. A learned potential (PET-OMat) chose its cut and starting positions, from which r²SCAN+rVV10 relaxed it, with its middle held. A reconstruction may have been missed.", "The remaining notes are on the crystal's structure and ground state.", "The gap in r²SCAN+rVV10 is typically 20 to 30% too narrow, by our tests."], "caution": "Some of these results are doubtful; see the notes after them.", "structure": {"cell": {"a": 6.192, "b": 3.591, "c": 7.591, "beta": 99.43}, "sites": [["Ca", "2a", 0, 0, 0], ["N", "4i", 0.4417, 0, 0.4375], ["F", "4i", 0.3088, 0, 0.8754]], "relaxed_in": "r²SCAN+rVV10", "starting_structure": "a calculated one from the Alexandria database", "slab": {"atoms": 50, "thickness_A": 17.3, "surface_cell": {"a": 3.59, "b": 13.42, "gamma": 90.0}}}, "values": {"surface_energy_J_per_m2": 0.27, "ionisation_energy_eV": 8.64, "electron_affinity_eV": 1.99, "ionisation_energy_hse06_eV": 9.71, "electron_affinity_hse06_eV": 1.26, "gap_at_face_eV": 5.94, "filled_surface_states_above_valence_top_eV": 0.46, "empty_surface_states_below_conduction_bottom_eV": 0.25, "tensile_surface_stress_averaged_over_directions_N_per_m": 0.4, "outer_atoms_move_out_from_slab_middle_A": {"F": -0.08, "N": 1.5}}, "ground_state": {"method": "r²SCAN+rVV10", "program": "dft", "energy_above_hull_meV_per_atom": 123, "magnetic_order": "none"}, "notes_on_the_results": {"notes": ["Relaxing moves N atoms by up to 2.9 Å, so the values are of a face that has rearranged, and may no longer end as it was cut.", "The gap is wider than any in our tests, so the band edges may be off by more than in those."]}, "run_times": {"this_property": ["The learned potential PET-OMat, first guess at the structure, which DFT may not use (5 atoms): 10 s on 4 vCPUs (AMD EPYC).", "The learned potential PET-OMat, screening and relaxations of candidate slabs, 2 runs (at most 128 atoms): 3.5 min (1 face) and 7.3 min (15 faces) on 16 vCPUs (AMD EPYC).", "r²SCAN+rVV10 single point, 7 runs: from 5 s (5 atoms, 144 k-points) to 37 s (35 atoms, 4 k-points, cell with vacuum) on 4 vCPUs (Intel Xeon), summing to 2.1 min.", "r²SCAN+rVV10 single point, 2 runs (12 k-points, cell with vacuum): 17 s (35 atoms) and 23 s (50 atoms) on 16 vCPUs (Intel Xeon).", "r²SCAN+rVV10 relaxation in a fixed cell (10 atoms, 25 k-points, cell with vacuum, 8 steps): 16 s on 4 vCPUs (Intel Xeon).", "r²SCAN+rVV10 relaxation in a fixed cell, 3 runs (cell with vacuum): from 8 s (15 atoms, 25 k-points, 2 steps) to 52 s (35 atoms, 10 k-points, 12 steps) on 16 vCPUs (Intel Xeon), summing to 1.7 min.", "r²SCAN+rVV10 single point with band energies, 2 runs (cell with vacuum): 17 s (15 atoms, 36 k-points, bands at 43 k-points) and 89 s (50 atoms, 12 k-points, bands at 23 k-points) on 16 vCPUs (Intel Xeon).", "r²SCAN+rVV10 single point with band energies, 2 runs (5 atoms, bands at 1 k-point): 4 s (81 k-points) and 4 s (100 k-points) on 4 vCPUs (Intel Xeon).", "HSE06 single point with band energies (5 atoms, 81 k-points, bands at 5 k-points): 11 s on 16 vCPUs (Intel Xeon).", "HSE06 single point, 2 runs (cell with vacuum): 11 s (10 atoms, 16 k-points) and 35 s (35 atoms, 4 k-points) on 16 vCPUs (Intel Xeon).", "Together these used 4.4 vCPU-hours.", "These runs were for 2 cuts of its faces together."]}}